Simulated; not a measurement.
{"formula": "Nb3VRu", "space_group": "C2/m", "property": "orbital make-up of the electronic states", "method": {"name": "r²SCAN, with Löwdin's projections of the states", "program": "our DFT code", "known_error": "In our tests on 61 crystals, our DFT code and VASP agreed within 0.05 eV on a centre and 1 point on a share nine times in ten, but another choice of orbitals often changes a share by 10 to 60% of itself, and typically moves a centre by 0.1 eV, or by 0.3 for an early metal's d and 0.7 for a metal's p."}, "notes": ["Our DFT code projects the states on free atoms' orbitals, made orthogonal by Löwdin's method, and our own script averages over energy, so counts and shares are approximate.", "A shell's centre is the mean energy of the middle 80% of its filled states, over all its element's atoms, and its marks are the means around their 10% and 90% points. Its count includes its share of the bonds, so a formally empty shell has one too.", "Energies are from the Fermi level, and states are counted down to −12 eV, or −17 for Nb 4d and V 3d. A shell may have gaps between its marks, so its centre is a mean and needn't be a level. Weight in a distant band can pull a mark far out, and the centre too.", "Densities of states are of both spins, and are converged to about 5%, except beside narrow peaks and in dips. Those at the Fermi level are averaged over about 0.1 eV, so beside a steep edge they take in its tail.", "The rest of the states lies in shells that aren't named, such as most elements' outer s, or in no orbital, as between the atoms. Most metals' empty p shells aren't projected on, so their neighbours' counts and shares take in part of that weight."], "values": {"filled_shells": {"Nb 4d": {"electrons_per_atom": 4.2, "centre_eV": -2.18, "lower_mark_eV": -4.2, "upper_mark_eV": -0.5}, "V 3d": {"electrons_per_atom": 3.8, "centre_eV": -1.51, "lower_mark_eV": -3.3, "upper_mark_eV": -0.4}, "Ru 4d": {"electrons_per_atom": 7.2, "centre_eV": -3.06, "lower_mark_eV": -4.4, "upper_mark_eV": -1.4}}, "states_at_the_fermi_level_per_eV_per_atom": 0.62, "mean_states_per_eV_per_atom_in_ranges_from_the_fermi_level": {"−1.5 to 0 eV": 1.11, "−0.3 to 0 eV": 0.74, "0 to 0.3 eV": 0.64, "0 to 1.5 eV": 0.99}, "shares_at_the_fermi_level_percent": {"Nb 4d": 50, "V 3d": 25, "Ru 4d": 9, "the rest": 15}, "states_at_the_fermi_level_per_eV_per_atom_of_its_element": {"Nb 4d": 0.52, "V 3d": 0.79, "Ru 4d": 0.29}}, "structure": {"cell": {"a": 10.151, "b": 3.16, "c": 10.059, "beta": 90.4}, "sites": [["Nb", "4i", 0.145, 0, 0.0484], ["Nb", "4i", 0.2508, 0, 0.7499], ["Nb", "4i", 0.3551, 0, 0.4496], ["V", "4i", 0.4521, 0, 0.1529], ["Ru", "4i", 0.0491, 0, 0.3474]], "relaxed_in": "r²SCAN", "starting_structure": "a calculated one from the Alexandria database"}, "ground_state": {"method": "r²SCAN", "program": "our DFT code", "energy_above_hull_meV_per_atom": 66, "magnetic_order": "none"}, "notes_on_the_results": {"notes": ["Within 1.5 eV of the Fermi level the density of states, per eV and atom and averaged over about 0.1 eV, is highest (1.51) at −0.90 eV. Within 1.5 eV of the Fermi level it is lowest (0.62) at the Fermi level."]}, "run_times": {"this_property": ["Our DFT code, r²SCAN single point with density of states (10 atoms, 576 k-points, 3,388-point k-mesh for the density of states): 61 s on 16 vCPUs (AMD EPYC)."]}}